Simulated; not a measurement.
{"formula": "BaPt4Sn4", "space_group": "P4_2/n", "property": "plasma frequency and Fermi velocity", "method": {"name": "r²SCAN", "program": "The DFT code and BoltzTraP2 26.3.1", "known_error": "In our tests on 28 metals, its plasma frequencies missed the measured ones by 13% in the median and were mostly too high, most of all in the magnets Fe and FeSn, at 1.7 and 2.6 times the measured."}, "notes": ["BoltzTraP2 interpolated the bands from 495 irreducible k-points. The sums over the Fermi surface are at 300 K, without spin–orbit coupling. The plasma frequency is Drude's, unscreened. All electrons are taken to have one mean free path λ, which isn't calculated. Correlations that make electrons heavier are left out."], "structure": {"origin_choice": 2, "cell": {"a": 9.1, "c": 5.291}, "sites": [["Ba", "2a", 0.25, 0.25, 0.25], ["Pt", "8g", 0.0792, 0.58, 0.6776], ["Sn", "8g", 0.1181, 0.6288, 0.1724]], "relaxed_in": "r²SCAN", "starting_structure": "a calculated one from the Alexandria database"}, "values": {"plasma_frequency_eV": 3.19, "rms_fermi_velocity_1e5_m_per_s": 5.43, "resistivity_times_mean_free_path_1e-16_ohm_m2": 27.5, "lowest_plasma_frequency_eV": 2.67, "highest_plasma_frequency_eV": 4.04, "resistivity_times_mean_free_path_along_best_axis_1e-16_ohm_m2": 18.7, "resistivity_times_mean_free_path_along_worst_axis_1e-16_ohm_m2": 36.0}, "ground_state": {"method": "r²SCAN", "program": "dft", "energy_above_hull_meV_per_atom": 69, "magnetic_order": "none"}, "notes_on_the_results": {"notes": ["The plasma frequency is 2.67 eV in the ab plane and 4.04 along c, with a root mean square of 3.19. On their own k-mesh, these sums have 0.32 states per eV and atom at the Fermi level.", "The resistivity times λ is 36.0 × 10⁻¹⁶ Ω m² in the ab plane and 18.7 along c, with a harmonic mean of 27.5."]}, "run_times": {"this_property": ["r²SCAN single point with band energies, 7 runs (18 atoms, 90 k-points): from 20 s (bands at 33 k-points) to 95 s (bands at 176 k-points) on 16 vCPUs (Intel Xeon), summing to 7.5 min.", "BoltzTraP2, band interpolation and Boltzmann transport, 4 runs (18 atoms, 7 bands): from 3 s (33 irreducible k-points) to 4 s (495 irreducible k-points) on 4 vCPUs (Intel Xeon), summing to 13 s.", "Together these used 2.0 vCPU-hours."]}}